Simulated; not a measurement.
{"formula": "Mn3FeIr12", "space_group": "P4/mmm", "property": "plasma frequency and Fermi velocity", "method": {"name": "r²SCAN", "program": "The DFT code and BoltzTraP2 26.3.1", "known_error": "In our tests on 28 metals, its plasma frequencies missed the measured ones by 13% in the median and were mostly too high, most of all in the magnets Fe and FeSn, at 1.7 and 2.6 times the measured."}, "notes": ["BoltzTraP2 interpolated the bands from 4075 irreducible k-points. The sums over the Fermi surface are at 300 K, without spin–orbit coupling. The plasma frequency is Drude's, unscreened. All electrons are taken to have one mean free path λ, which isn't calculated. Correlations that make electrons heavier are left out.", "These are the figures of the magnetic order that is given, and can change much with that order.", "The remaining notes are on the crystal's structure and ground state.", "r²SCAN puts the magnetic metals Cr, Fe and Co too low in energy beside many of their compounds, so one that has been made can seem unstable, most of all where that element is among its competing phases.", "r²SCAN can give a metal moments that are too large, or that the real one lacks, and can choose the wrong order."], "values": {"plasma_frequency_eV": 4.88, "rms_fermi_velocity_1e5_m_per_s": 3.76, "resistivity_times_mean_free_path_1e-16_ohm_m2": 8.74, "lowest_plasma_frequency_eV": 4.12, "highest_plasma_frequency_eV": 5.22, "resistivity_times_mean_free_path_along_best_axis_1e-16_ohm_m2": 7.8, "resistivity_times_mean_free_path_along_worst_axis_1e-16_ohm_m2": 11.5, "spin_polarisation_of_current_percent": -10}, "structure": {"cell": {"a": 3.813, "c": 15.296}, "sites": [["Mn", "1a", 0, 0, 0], ["Mn", "2g", 0, 0, 0.2511], ["Fe", "1b", 0, 0, 0.5], ["Ir", "1c", 0.5, 0.5, 0], ["Ir", "1d", 0.5, 0.5, 0.5], ["Ir", "2h", 0.5, 0.5, 0.2504], ["Ir", "4i", 0, 0.5, 0.1254], ["Ir", "4i", 0, 0.5, 0.376]], "relaxed_in": "r²SCAN", "starting_structure": "a calculated one from the Alexandria database"}, "ground_state": {"method": "r²SCAN", "program": "dft", "energy_above_hull_meV_per_atom": 25, "magnetic_order": "ferrimagnetic"}, "notes_on_the_results": {"notes": ["The plasma frequency is 5.22 eV in the ab plane and 4.12 along c, with a root mean square of 4.88.", "The resistivity times λ is 7.80 × 10⁻¹⁶ Ω m² in the ab plane and 11.5 along c, with a harmonic mean of 8.74.", "The mean plasma frequency is 3.28 eV for the majority spin and 3.62 eV for the minority spin, which add in squares. In these sums the two spins have 0.42 and 0.48 states per eV and atom, with root-mean-square velocities of 3.71 and 3.79 × 10⁵ m/s. With one relaxation time, the current's spin polarisation is 10%, in favour of the minority spin."]}, "run_times": {"this_property": ["r²SCAN single point with band energies, 27 runs (16 atoms, 1,176 k-points, spin-polarised): from 35 s (bands at 45 k-points) to 1.8 min (bands at 308 k-points) on 16 vCPUs, summing to 32 min.", "BoltzTraP2, band interpolation and Boltzmann transport, 5 runs (16 atoms): from 5 s (37 bands, 45 irreducible k-points) to 27 s (38 bands, 1,539 irreducible k-points) on 4 vCPUs (Intel Xeon), summing to 56 s.", "BoltzTraP2, band interpolation and Boltzmann transport (16 atoms, 39 bands, 4,075 irreducible k-points): 2.9 min on 32 vCPUs (AMD EPYC).", "Together these used 10 vCPU-hours."]}}